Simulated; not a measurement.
{"formula": "Rb2LiVO4", "space_group": "Cmc2_1", "property": "Seebeck coefficient against doping and temperature", "of": {"carriers": "electrons"}, "method": {"name": "Boltzmann equation at a constant relaxation time, on r²SCAN's bands with spin–orbit coupling", "program": "The DFT code and BoltzTraP2 26.3.1", "known_error": "In our only tests with gaps over 1 eV in r²SCAN, on three oxides and TiCoSb, whose gaps reach 2.2 eV, it fell short of all 14 measured coefficients, typically by a third."}, "notes": ["BoltzTraP2 interpolated the bands from 83 k-points that symmetry leaves distinct, and misses further points near the edges by about 1 meV.", "Each mass is that of one parabolic band with as many electrons and the same conductivity or Seebeck coefficient.", "The values without an axis are for grains of all orientations side by side.", "While one sign of carrier conducts, the coefficient depends on how the relaxation time changes with energy, and not on its length. The second set of values has scattering in proportion to the density of states, which in doped crystals missed measurements by more, nearly always falling short, and sometimes had the wrong sign.", "Doping only moves the Fermi level in the static crystal's bands, which is crude at 10²¹ per cm³. Phonon drag and polarons are left out, and whether the crystal can be so doped or so heated isn't calculated.", "The remaining notes are on the crystal's structure and ground state.", "In a chromate or an alkali metal's vanadate, the gap in r²SCAN can be too wide, as four were by 15 to 23% in our tests."], "caution": "Some of these results are doubtful; see the notes after them.", "values": {"net_doping_per_cm3": [1e+18, 1e+19, 1e+20, 1e+21], "seebeck_coefficient_microvolt_per_K": {"300 K": [-756, -557, -360, -169], "600 K": [-815, -617, -418, -220], "900 K": [-842, -644, -445, -246]}, "seebeck_coefficient_with_scattering_by_density_of_states_microvolt_per_K": {"300 K": [-700, -502, -305, -124], "600 K": [-781, -582, -384, -188], "900 K": [-819, -620, -422, -223]}, "seebeck_coefficient_by_axis_microvolt_per_K": {"a": {"300 K": [-735, -537, -339, -150], "600 K": [-828, -630, -432, -239], "900 K": [-867, -668, -470, -273]}, "b": {"300 K": [-736, -538, -342, -167], "600 K": [-822, -624, -425, -230], "900 K": [-847, -648, -450, -250]}, "c": {"300 K": [-768, -569, -371, -175], "600 K": [-809, -611, -412, -211], "900 K": [-831, -633, -434, -233]}}, "conductivity_over_relaxation_time_1e18_per_ohm_m_s": {"300 K": [0.0029, 0.029, 0.29, 2.6], "600 K": [0.0017, 0.017, 0.16, 1.5], "900 K": [0.0011, 0.011, 0.11, 1.0]}, "conductivity_over_relaxation_time_by_axis_1e18_per_ohm_m_s": {"a": {"300 K": [0.0022, 0.022, 0.21, 1.7], "600 K": [0.0012, 0.012, 0.12, 1.1], "900 K": [0.00085, 0.0085, 0.085, 0.81]}, "b": {"300 K": [0.0011, 0.011, 0.11, 0.83], "600 K": [0.0006, 0.006, 0.059, 0.55], "900 K": [0.0004, 0.004, 0.04, 0.38]}, "c": {"300 K": [0.0056, 0.056, 0.55, 5.1], "600 K": [0.0032, 0.032, 0.32, 2.9], "900 K": [0.002, 0.02, 0.2, 1.8]}}, "fermi_level_above_the_conduction_band_bottom_eV": {"300 K": [-0.17, -0.11, -0.05, 0.02], "600 K": [-0.4, -0.29, -0.17, -0.04], "900 K": [-0.66, -0.48, -0.3, -0.12]}, "conductivity_mass_in_electron_masses": {"300 K": [9.6, 9.6, 9.7, 11], "600 K": [17, 17, 17, 19], "900 K": [26, 26, 26, 28]}, "seebeck_mass_in_electron_masses": {"300 K": [7.6, 7.6, 7.6, 7.3], "600 K": [6.0, 6.0, 6.0, 5.7], "900 K": [5.0, 5.0, 4.9, 4.7]}, "highest_power_factor_over_relaxation_time_1e10_W_per_m_K2_s": {"300 K": 7.3, "600 K": 7.3, "900 K": 6.1}, "doping_at_that_power_factor_per_cm3": {"300 K": 9e+20, "600 K": 1e+21, "900 K": 1e+21}, "seebeck_coefficient_at_that_power_factor_microvolt_per_K": {"300 K": -181, "600 K": -220, "900 K": -246}, "gap_of_these_bands_eV": 4.38}, "structure": {"cell": {"a": 5.859, "b": 11.684, "c": 7.878}, "sites": [["Rb", "4a", 0, 0.062, 0], ["Rb", "4a", 0, 0.3952, 0.1402], ["Li", "4a", 0, 0.2012, 0.4188], ["V", "4a", 0, 0.3091, 0.7008], ["O", "4a", 0, 0.1638, 0.6674], ["O", "4a", 0, 0.3656, 0.5002], ["O", "8b", 0.2385, 0.3535, 0.8074]], "relaxed_in": "r²SCAN", "starting_structure": "a measured one from the Crystallography Open Database"}, "ground_state": {"method": "r²SCAN", "program": "dft", "energy_above_hull_meV_per_atom": 0, "magnetic_order": "none"}, "notes_on_the_results": {"notes": ["The electrons are so heavy that they may hop rather than move in bands, which the calculation assumes.", "The bands have a gap of 4.38 eV, against a gap of 4.39 eV without spin–orbit coupling.", "Within 0.3 eV of their bottom, the conduction bands have minima at the zone-boundary point k = (0.5, 0.5, 0) (2 valleys), at a point near k = (0.36, 1, 0) (2 valleys, 0.08 eV higher), at Γ (one valley, in one spin–orbit branch, 0.12 eV higher), at Γ (one valley, 0.16 eV higher) and further off at other points. Here k is in the reciprocal axes of the conventional cell. Valleys with a barrier of under 15 meV between them count as one. Where the coupling parts the spins, a valley that is named for a point may lie beside it.", "The highest power factor is sought among the dopings of 10¹⁷ to 10²¹ per cm³ that give the coefficient the carriers' own sign, and leave the Fermi level within 0.5 eV of the gap. At 600 and 900 K it is still rising at one of those limits."]}, "run_times": {"this_property": ["r²SCAN+SOC single point with band energies, 2 runs (16 atoms, 45 k-points): 18 s (bands at 37 k-points) and 85 s (bands at 86 k-points) on 16 vCPUs.", "BoltzTraP2, band interpolation and Boltzmann transport (16 atoms, 32 bands, 83 irreducible k-points): 10 s on 4 vCPUs (AMD EPYC).", "BoltzTraP2, band interpolation and search for valleys (16 atoms, 32 bands, 83 irreducible k-points): 4 s on 4 vCPUs (AMD EPYC).", "Together these used 28 vCPU-minutes."]}}